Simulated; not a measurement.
{"formula": "VPt5Ge", "space_group": "P4/mmm", "property": "relaxed structure and formation energy", "method": {"name": "r²SCAN", "program": "our DFT code", "known_error": "On magnetic metals in our tests, it missed measured formation enthalpies by 0.08 eV per atom and volumes by 2% on average. Its competing phases and elements may have used one too. Put on one zero, their energies agreed within 0.13 meV per atom in nine of ten, but about one magnetic run in fifty ended in another state."}, "notes": ["A learned potential took the relaxation's first steps, and DFT finished it. No distortion of lower symmetry was looked for, except any that an order of spins or orbitals brings, so the crystal may be unstable against one.", "The values with spin–orbit coupling rest on a further run, with no atom moved and the spins started along c. All the others leave it out. In our tests on six compounds, our DFT code and VASP differed by 0.01 eV per atom on average in the coupling's effect on the formation energy.", "The hull is built from a list of measured and predicted phases of these elements, in the same method. Most of those were relaxed by a learned potential and then loosely by DFT, which in a few left the potential's cell as it was.", "In our tests the cohesive energies of 22 transition metals missed by 0.4 eV per atom on average, and a compound carries its elements' errors in proportion.", "The states at the Fermi level are averaged over about 0.1 eV.", "A label such as Pt1 counts that element's sites, in the structure's order.", "The formation energy is relative to bcc V, fcc Pt and diamond Ge.", "Our list of phases has no other structure of this formula, so none was compared.", "r²SCAN can give a metal moments that are too large, or that the real one lacks, and can choose the wrong order."], "caution": "Some of these results are doubtful; see the notes after them.", "values": {"formation_energy_eV_per_atom": -0.521, "energy_above_hull_meV_per_atom": 0, "cohesive_energy_eV_per_atom": 5.8, "band_gap_eV": 0.0, "states_at_fermi_level_per_eV_per_atom": 0.28, "unenhanced_sommerfeld_coefficient_mJ_per_K2_per_mol_of_atoms": 0.65, "density_g_per_cm3": 16.75, "volume_Å3_per_atom": 15.56, "magnetic_order": "ferromagnetic", "kind_of_order_is_decided_in_this_method": false, "net_moment_μB_per_formula_unit": 1.33, "formation_energy_with_spin_orbit_eV_per_atom": -0.488, "band_gap_with_spin_orbit_eV": 0.0, "states_at_fermi_level_with_spin_orbit_per_eV_per_atom": 0.28, "dimensions_of_bonding": 3, "is_polar": false, "nearest_neighbours_Å": {"Pt–Ge": 2.53, "Pt–Pt": 2.75, "V–Pt": 2.75}, "neighbours": {"V": "12 Pt (8 at 2.75 and 4 at 2.79 Å) [cuboctahedron]", "Pt1": "8 Pt at 2.75 Å and 4 V at 2.79 Å [cuboctahedron]", "Pt2": "2 Ge at 2.53 Å, 2 V at 2.75 Å and 7 Pt (2 at 2.75, 4 at 2.79 and 1 at 3.16 Å)", "Ge": "8 Pt at 2.53 Å [cube]"}, "shortest_distances_of_other_pairs_Å": {"V–V": 3.94, "Ge–Ge": 3.94}, "lowest_mixture_of_other_formulas": [{"formula": "VPt7Ge2", "space_group": "I4/mmm", "share_of_atoms": 0.714, "formation_energy_eV_per_atom": -0.471, "structure_is_by_analogy": true}, {"formula": "VPt3", "space_group": "Pm-3m", "share_of_atoms": 0.286, "formation_energy_eV_per_atom": -0.524, "structure_is_from": "the Materials Project"}], "energy_above_that_mixture_meV_per_atom": -35}, "structure": {"cell": {"a": 3.945, "c": 7.001}, "sites": [["V", "1a", 0, 0, 0], ["Pt", "1c", 0.5, 0.5, 0], ["Pt", "4i", 0, 0.5, 0.2745], ["Ge", "1d", 0.5, 0.5, 0.5]], "relaxed_in": "r²SCAN", "before_relaxation": {"source": "a guess, made by putting other elements into another crystal's structure, and relaxing or resizing it with learned potentials", "space_group": "P4/mmm", "cell": {"a": 3.92, "c": 7.119}, "sites": [["V", "1a", 0, 0, 0], ["Pt", "1c", 0.5, 0.5, 0], ["Pt", "4i", 0, 0.5, 0.2713], ["Ge", "1d", 0.5, 0.5, 0.5]]}}, "notes_on_the_results": {"notes": ["The relaxed crystal is itself among the listed phases, one built by analogy with a form of MnPt₅Ge.", "The magnetic order is undecided, since the lowest states are too close to rank with confidence.", "Its electrons could fill whole bands, but these overlap the next by at least 1.68 eV."]}, "run_times": {"relaxation_and_ground_state": ["The learned potential PET-OMat, first guess at the structure, which DFT may not use (7 atoms): 11 s on 4 vCPUs (AMD EPYC).", "Our DFT code, r²SCAN single point, 11 runs: from 10 s (7 atoms, 392 k-points, light settings) to 30 s (7 atoms, 784 k-points, spin-polarised) on 4 vCPUs (AMD EPYC), summing to 3.9 min.", "Our DFT code, r²SCAN single point, 4 runs (spin-polarised): from 14 s (14 atoms, 250 k-points, light settings) to 20 s (14 atoms, 392 k-points) on 16 vCPUs (AMD EPYC), summing to 73 s.", "Our DFT code, r²SCAN relaxation (7 atoms, 384 k-points, spin-polarised, 6 steps): 13 s on 16 vCPUs (AMD EPYC).", "Our DFT code, r²SCAN single point with band energies (7 atoms, 784 k-points, bands at 205 k-points, spin-polarised): 13 s on 16 vCPUs (AMD EPYC).", "Our DFT code, r²SCAN single point with density of states (7 atoms, 216 k-points, 1,728-point k-mesh for the density of states, spin-polarised): 11 s on 16 vCPUs (AMD EPYC).", "Our DFT code, r²SCAN+SOC single point with density of states (7 atoms, 216 k-points, 1,728-point k-mesh for the density of states): 70 s on 16 vCPUs (AMD EPYC).", "Together these used 64 vCPU-minutes."]}}